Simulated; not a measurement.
{"formula": "Ga4SnSe7", "space_group": "Pmn2_1", "property": "orbital make-up of the electronic states", "method": {"name": "r²SCAN+rVV10, with Löwdin's projections of the states", "program": "our DFT code", "known_error": "In our tests on 61 crystals, our DFT code and VASP agreed within 0.05 eV on a centre and 1 point on a share nine times in ten, but another choice of orbitals often changes a share by 10 to 60% of itself, and typically moves a centre by 0.1 eV, or by 0.3 for an early metal's d and 0.7 for a metal's p."}, "notes": ["Our DFT code projects the states on free atoms' orbitals, made orthogonal by Löwdin's method, and our own script averages over energy, so counts and shares are approximate.", "A shell's centre is the mean energy of the middle 80% of its filled states, over all its element's atoms, and its marks are the means around their 10% and 90% points. Its count includes its share of the bonds, so a formally empty shell has one too.", "Energies are from the valence-band top, and states are counted down to −17 eV. A shell may have gaps between its marks, so its centre is a mean and needn't be a level. Weight in a distant band can pull a mark far out, and the centre too.", "The shares of the highest filled and the lowest empty state are means over any states that are degenerate with them. Those within 0.3 eV can differ, since a flatter band nearby can outweigh that state.", "The rest of the states lies in shells that aren't named, such as most elements' outer s, or in no orbital, as between the atoms.", "These states are calculated without spin–orbit coupling, which would split Se 4p and Sn 5p.", "The remaining notes are on the crystal's structure and ground state.", "The gap in r²SCAN+rVV10 is typically 20 to 30% too narrow, by our tests."], "caution": "The crystal's structure or ground state is in some doubt; see the notes after the results.", "values": {"filled_shells": {"Ga 4s": {"electrons_per_atom": 1.0, "centre_eV": -7.17, "lower_mark_eV": -13.4, "upper_mark_eV": -4.2}, "Ga 4p": {"electrons_per_atom": 1.7, "centre_eV": null, "lower_mark_eV": null, "upper_mark_eV": -1.6}, "Sn 5s": {"electrons_per_atom": 1.9, "centre_eV": -5.47, "lower_mark_eV": -7.7, "upper_mark_eV": -1.0}, "Sn 5p": {"electrons_per_atom": 1.7, "centre_eV": null, "lower_mark_eV": null, "upper_mark_eV": -0.7}, "Se 4p": {"electrons_per_atom": 4.4, "centre_eV": -2.49, "lower_mark_eV": -5.8, "upper_mark_eV": -0.5}}, "shares_within_0.3_eV_of_the_valence_band_top_percent": {"Se 4p": 92, "Ga 4p": 3, "Sn 5p": 1, "Sn 5s": 1, "the rest": 3}, "shares_within_0.3_eV_of_the_conduction_band_bottom_percent": {"Sn 5p": 32, "Se 4p": 24, "Ga 4s": 21, "Ga 4p": 10, "the rest": 12}, "shares_of_the_highest_filled_state_percent": {"Se 4p": 97, "Ga 4p": 1, "the rest": 2}, "shares_of_the_lowest_empty_state_percent": {"Sn 5p": 33, "Se 4p": 24, "Ga 4s": 20, "Ga 4p": 9, "the rest": 14}}, "structure": {"cell": {"a": 15.336, "b": 6.596, "c": 6.26}, "sites": [["Ga", "4b", 0.124, 0.1588, 0], ["Ga", "4b", 0.2466, 0.6786, 0.0064], ["Sn", "2a", 0, 0.4751, 0.5456], ["Se", "2a", 0, 0.3656, 0.1011], ["Se", "4b", 0.1167, 0.8246, 0.1281], ["Se", "4b", 0.1175, 0.1631, 0.6095], ["Se", "4b", 0.2411, 0.676, 0.614]], "relaxed_in": "r²SCAN+rVV10", "starting_structure": "a calculated one from the Alexandria database"}, "ground_state": {"method": "r²SCAN+rVV10", "program": "our DFT code", "energy_above_hull_meV_per_atom": 19, "magnetic_order": "none"}, "notes_on_the_results": {"notes": ["Part of Ga 4p lies far down, among the s bands, which pull its lower mark down to −13.1 eV, and can pull its centre too, which comes out at −5.60 eV, so neither is given as a value.", "Part of Sn 5p lies far down, among the s bands, which pull its lower mark down to −10.0 eV, and can pull its centre too, which comes out at −2.73 eV, so neither is given as a value.", "The remaining notes are on the crystal's structure and ground state.", "The crystal lies 19 meV per atom above another structure of this formula, a measured one (COD 4001921) in space group Pc."]}, "run_times": {"this_property": ["Our DFT code, r²SCAN+rVV10 single point with density of states (24 atoms, 48 k-points, 324-point k-mesh for the density of states): 3.6 min on 16 vCPUs (Intel Xeon)."]}}